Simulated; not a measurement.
{"formula": "Bi2NiMnO6", "space_group": "P2_1/c", "property": "electric field gradients and quadrupole couplings", "method": {"name": "r²SCAN+U (U = 2.4 eV on Ni and 1.7 eV on Mn)", "program": "our DFT code", "known_error": "In our tests on 74 crystals, none a known magnet or with a U, 83 quadrupole couplings lay typically 10% from the measured ones, but small ones can be far off, and in four salts with nearly degenerate d orbitals Fe's Mössbauer splittings were mostly 1.6 to 3 times too large."}, "notes": ["The gradients are for atoms at rest. Vzz is the tensor's principal value of largest size. A coupling is the size of eQVzz/h, for the isotope's tabulated quadrupole moment Q (Stone, IAEA, INDC(NDS)-0833, 2021, and for Bi arXiv:2503.19488). A site's number counts its element's sites in the structure's order. The gradients are calculated with harder PAW data than usual, which can change the gradients at elements other than Bi by about a tenth.", "Spin–orbit coupling is left out, which can move the gradients at and beside Bi. In our tests it moved some heavy elements' by next to nothing, and Bi's in Bi₂Se₃ by over half.", "The gradient at Ni is less sure than the known error says. In our repeats of gradients over 0.3 × 10²¹ V/m² that passed our other checks, our DFT code's and VASP's sizes differed by over a quarter at 17 of 48 sites of Ni and 12 of 44 of Ir, against 4% of all others.", "The gradients are those of the magnetic state, whose order, uneven filling of the orbitals or slight distortion can give a site a gradient or an asymmetry that the structure's symmetry forbids. Where it makes a site's atoms differ, the largest is given. An NQR line leaves out the hyperfine field of that order, which would split it.", "The remaining notes are on the crystal's structure and ground state.", "In our tests on oxides, the gap in r²SCAN with a U missed measured ones by 0.5 eV on average, and was about as often too wide as too narrow.", "r²SCAN+U can choose the wrong magnetic order, or give one to a crystal that really has none."], "caution": "Some of these results are doubtful; see the notes after them.", "values": {"sites": {"Bi": {"Vzz_1e21_V_per_m2": -11.4, "asymmetry": 0.43, "Vzz_axis": "at 52° to its shortest bond (to O)", "isotope": "209Bi", "quadrupole_coupling_size_MHz": 116, "highest_NQR_line_MHz": 19.1}, "Ni": {"Vzz_1e21_V_per_m2": -0.81, "asymmetry": 0.35, "isotope": "61Ni", "quadrupole_coupling_size_MHz": 3.16, "highest_NQR_line_MHz": 1.61}, "Mn": {"Vzz_1e21_V_per_m2": -0.49, "asymmetry": 0.92, "isotope": "55Mn", "quadrupole_coupling_size_MHz": 3.88, "highest_NQR_line_MHz": 1.04}, "O1": {"Vzz_1e21_V_per_m2": 5.3, "asymmetry": 0.06, "isotope": "17O", "quadrupole_coupling_size_MHz": 3.28, "highest_NQR_line_MHz": 0.984}, "O2": {"Vzz_1e21_V_per_m2": 6.26, "asymmetry": 0.29, "isotope": "17O", "quadrupole_coupling_size_MHz": 3.88, "highest_NQR_line_MHz": 1.14}, "O3": {"Vzz_1e21_V_per_m2": 5.06, "asymmetry": 0.75, "isotope": "17O", "quadrupole_coupling_size_MHz": 3.14, "highest_NQR_line_MHz": 0.864}}}, "structure": {"cell": {"a": 5.359, "b": 5.621, "c": 9.37, "beta": 124.76}, "sites": [["Bi", "4e", 0.2352, 0.0555, 0.7427], ["Ni", "2a", 0, 0, 0], ["Mn", "2d", 0.5, 0, 0.5], ["O", "4e", 0.1703, 0.1891, 0.4659], ["O", "4e", 0.2588, 0.7195, 0.4526], ["O", "4e", 0.3441, 0.0288, 0.2589]], "relaxed_in": "r²SCAN+U (U = 2.4 eV on Ni and 1.7 eV on Mn)", "starting_structure": "a calculated one from the Materials Project"}, "ground_state": {"method": "r²SCAN+U", "program": "our DFT code", "energy_above_hull_meV_per_atom": 19, "magnetic_order": "ferromagnetic"}, "notes_on_the_results": {"notes": ["By Löwdin's projections, Bi's p orbital along the axis of Vzz holds 0.54 electrons, and the two across it 0.52 each on average. These counts move charge from anions to cations, so they compare only between sites with like neighbours, and to about 0.03 electron. So small an imbalance says little about the gradient.", "Where the asymmetry is near 1, Vzz's sign and axis say little."]}, "run_times": {"this_property": ["Our DFT code, r²SCAN+U single point with electric field gradients (20 atoms, 200 k-points, spin-polarised, 800 eV cutoff): 62 s on 16 vCPUs (AMD EPYC).", "Our DFT code, r²SCAN+U single point (20 atoms, 200 k-points, spin-polarised): 71 s on 16 vCPUs (AMD EPYC).", "Together these used 35 vCPU-minutes."]}}